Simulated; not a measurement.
{"defect": "interstitial H", "place": "4.9 Å into the amorphous In₂O₃ from interface 1, amorphous In₂O₃ under amorphous HfO₂", "stack": "amorphous HfO₂ on amorphous In₂O₃", "series": ["interstitial H in a stack of amorphous HfO₂ on amorphous In₂O₃, by its depth at interface 1, amorphous In₂O₃ under amorphous HfO₂"], "model": "The clean cell has 250 atoms and is 11.0 × 11.0 Å in the plane. It repeats 14 Å of amorphous In₂O₃ and 12 Å of amorphous HfO₂, with no vacuum. The periodic stack has 14 Å of amorphous In₂O₃ and 12 Å of amorphous HfO₂, with two abrupt interfaces and no hydrogen. Both glasses were melted and quenched together, with walls to keep their cations from mixing, on the learned potential NEP89, and then annealed on the learned potential PET-MAD, while a restraint kept the layers from polarising along the normal. This one was chosen from 8 that r²SCAN relaxed, by their energies, gaps, built-in fields and odd coordinations. r²SCAN aged it by keeping whichever of 420 local disturbances lowered it without ordering the glass further, and relaxed its atoms and its period at a fixed area. It is one model of many possible local structures.", "method": "Plane-wave PAW DFT in our DFT code, with waves that fade out about a cutoff of 510 eV and end at 561, the one k-point (¼, ¼, ¼) and 0.01 eV of Gaussian smearing. The meta-GGA r²SCAN and the screened hybrid HSE06 each relaxed all the atoms, at a fixed lattice. The learned potential PET-MAD, which knows no charge, relaxed 112 starts near this site and proposed 32 forms. Rough neutral single points, and then the relaxed states' orbitals, suggested which charges could be stable with the Fermi level between about -0.3 and 2.3 eV on HSE06's scale below. No charge past ±4 was tried, nor past ±2 in a cell that differs from the clean one only by an O atom or an added H. r²SCAN relaxed the likeliest forms, and some that were built by rule, with the charge +1, 0 or −1. In each charge that it held, it also relaxed any new form among the lowest two that another learned potential found from those forms and 32 or more distortions. That search had two rounds, whose starts and forms are counted together, repeats included. The second had more and other distortions, and handed up to twice as many forms to r²SCAN. HSE06 relaxed the lowest of them and further starts, with the charge +1, 0 or −1. Each charge's lowest state was then solved again, in every functional, with a free spin and a search for lower electronic states. A charge counts only if it stays at the defect. Its periodic images are removed by this study's own solution of Komsa and Pasquarello's model, with a Gaussian charge and a fitted dipole between layers of calculated permittivity, lined up at the far atoms. As a check, HSE06 relaxed each state again in a cell of twice the area, without that search. A layer's band edges are calculated apart, in the same functional on a k-mesh, and lined up by the potential at its inner atoms. They are the bulk material's, and lack a thin layer's confinement, though a monolayer's are those of the lone sheet. A crystal's have r²SCAN's shift from spin–orbit coupling, which nothing else has, and a glass's lie in the tails of its bands. No energy has vibrations or temperature.", "known_errors": "Against 10 measured levels of dangling bonds at Si and SiC under SiO₂, HSE06 was 0.58 eV off on average (28% of the gap). That failed our check, as it did no better between like cases than predicting no change. On Si its +1/0 levels were on average 0.31 eV too low (28%), and its 0/−1 levels 0.13 eV too high (12%). On SiC those of a C adatom over a second-layer C, which may not be the measured centre, were 2.01 eV too high (62%). Against 46 measured levels of main-group defects in bulk crystals, placed in the middle of such stacks' channels, HSE06 gave a value for 43, and was 0.13 eV off on average (7% of the gap). That missed our marks, but beat predicting no change between like cases. Against 24 measured levels of transition metals placed likewise, HSE06 was 0.18 eV off on average (13% of the gap). That passed our check. Against 9 measured levels in insulators, which are less surely assigned, HSE06 gave a value for 7, and was 0.54 eV off on average (8% of the insulator's calculated gap), mostly too low. That missed our marks, but beat predicting no change between like cases. Against 36 measured valence offsets at insulators, HSE06 was 0.73 eV off on average (36% of their size), mostly too low. That missed our marks, but beat predicting no change between like cases. HSE06's isotropic hyperfine couplings were a median of 22% from 9 measured ones. That missed our marks, but beat predicting no change between like cases. A 4×4 k-mesh moved r²SCAN's formation energies of seven defects by up to 0.03 eV (about 1%) in a stack on Si that is 12 Å wide, and a Si vacancy's by 0.18 eV (about 5%) in one of 11 Å. The search for forms had one round unless the method says two, and it can miss a lower one, above all in a glass. After one round, a harder search put some charge over 0.1 eV lower in r²SCAN in 18 of 70 random defects, by 0.55 eV on average (19% of those formation energies) and up to 1.3. After two, a third round did so in 8 of 50 others, by 0.47 eV on average (23% of those formation energies) and up to 1.0. A state with fewer than two unpaired electrons had our DFT code's light search for lower electronic states, and its standard one lowered none of 180 such states. In 139 defects, VASP's r²SCAN levels on the same structures differed by 0.02 eV on average (0.8% of the first layer's HSE06 gap).", "notes": ["In charge −1 the atoms ended in different forms in HSE06 and r²SCAN, so part of their difference is one of structure.", "At a level outside the gap of amorphous In₂O₃, one of the two charges would in time give its carrier to those bands. It stays at the defect here, since this thin cell's gap is wider or its own atoms hold it."], "conventions": "Edges, levels and orbitals count from each functional's own valence edge of amorphous In₂O₃, where that layer comes nearest to the defect. A formation energy has the Fermi level there, and exchanges atoms with H₂ molecules. Atoms keep their numbers in the clean stack. The near atoms' places count from the defect's centre, with z across the layers. Each is at its periodic image nearest that, so a bond may cross the cell's edge. An IAO charge is an atom's charge in our DFT code's intrinsic atomic orbitals. A distortion includes any shift of whole layers against each other, which so small a cell can exaggerate.", "band_edges_eV": {"HSE06": {"amorphous In₂O₃": {"valence": 0.0, "conduction": 2.04}, "amorphous HfO₂": {"valence": -0.22, "conduction": 5.33}}, "HISS": {"amorphous In₂O₃": {"valence": 0.0, "conduction": 2.96}, "amorphous HfO₂": {"valence": -0.24, "conduction": 6.11}}, "TASK": {"amorphous In₂O₃": {"valence": 0.0, "conduction": 2.02}, "amorphous HfO₂": {"valence": -0.22, "conduction": 5.1}}, "r²SCAN": {"amorphous In₂O₃": {"valence": 0.0, "conduction": 1.12}, "amorphous HfO₂": {"valence": -0.21, "conduction": 4.24}}}, "lowest held charges as the Fermi level rises through the gap of amorphous In₂O₃": {"HSE06": ["+1"], "HISS": ["+1"], "TASK": ["+1"], "r²SCAN": ["+1"]}, "charge_transition_levels": [{"charges": "+1/−1", "eV": {"HSE06": 3.89, "HISS": 4.49, "TASK": 3.22, "r²SCAN": 3.04}, "against amorphous In₂O₃": {"over the conduction edge": ["HSE06", "HISS", "TASK", "r²SCAN"]}, "in_HSE06": {"both_charges_can_be_the_lowest": true, "note": "The two charges differ in their bonds, so the distortion and any relaxation energy include that rebonding, which may have a barrier.", "from the edges of amorphous In₂O₃, eV": {"over_valence": 3.89, "under_conduction": -1.86}, "from the edges of amorphous HfO₂, eV": {"over_valence": 4.11, "under_conduction": 1.44}, "eV in a cell of twice the area": 3.89}}], "charge_states": [{"charge": "+1", "formation_energy_eV": {"HSE06": -3.6, "HISS": -4.22, "r²SCAN": -2.76}, "in_HSE06": {"net_spin_moment_mu_B": 0, "atoms": [{"atom": "H251", "bonds_angstrom": {"O226": 0.974}, "iao_charge": 0.39}, {"atom": "In13", "bonds_angstrom": {"O60": 2.053, "O185": 2.07, "O84": 2.075, "O56": 2.099, "O174": 2.204}, "iao_charge": 1.18, "iao_charge_in_the_clean_stack": 1.19}, {"atom": "O90", "bonds_angstrom": {"In38": 2.103, "In1": 2.117, "Hf146": 2.231}, "bond_angles_degrees": [104.7, 105.3, 108.2], "iao_charge": -0.83, "iao_charge_in_the_clean_stack": -0.81}, {"atom": "In46", "bonds_angstrom": {"O120": 2.047, "O97": 2.071, "O57": 2.083, "O64": 2.153, "O225": 2.242}, "iao_charge": 1.22, "iao_charge_in_the_clean_stack": 1.23}, {"atom": "O226", "bonds_angstrom": {"H251": 0.974, "In39": 2.151, "In34": 2.183}, "bond_angles_degrees": [110.6, 111.9, 130.3], "iao_charge": -0.73, "iao_charge_in_the_clean_stack": -0.82}], "new_bonds_angstrom": {"In13–O174": 2.2, "O226–H251": 0.97}, "broken_bonds_angstrom": {"In13–O90": 2.91, "In46–O226": 2.57}, "largest_move_of_a_host_atom_angstrom": {"within 5 Å": 0.26, "beyond": 0.55}, "included_correction_for_periodic_images_eV": 0.05, "near_atoms_angstrom": {"H251": [0.0, 0.0, 0.0], "O226": [-0.67, -0.17, -0.68], "O220": [0.9, -0.48, 1.87], "O217": [-1.12, 1.94, 1.12], "In39": [0.14, -1.29, -2.33], "In34": [-2.23, 1.36, -0.64], "In46": [-1.88, -2.04, 0.62], "In3": [-0.64, 0.67, 2.69], "O97": [-0.94, -2.85, -1.04], "O120": [-2.14, -0.78, 2.22], "O111": [3.35, -0.27, -0.17], "O109": [2.1, -0.03, -2.65], "In30": [0.11, 3.39, 0.33], "O86": [-0.69, 2.95, -1.64], "In12": [3.07, 0.07, 1.87], "O128": [2.14, 3.0, -0.27], "O64": [-3.35, -1.43, -0.83], "O225": [-0.94, -3.16, 2.31], "O185": [-2.4, 1.09, 4.07], "O57": [-3.12, -3.71, 0.71], "O84": [-4.61, 2.31, 2.88], "In1": [-2.24, -5.13, 1.9], "O90": [-1.47, 4.78, 3.55], "In13": [-3.42, 2.84, 4.49], "In38": [0.58, 5.22, 3.73], "O56": [-2.08, 3.62, 5.91], "O174": [-4.8, 1.41, 5.44], "Hf146": [-2.43, -5.28, 5.33], "O60": [-4.32, 4.66, 4.79]}}, "change of HSE06's formation energy in a cell of twice the area, eV": -0.03, "higher_forms_without_the_electronic_search": {"r²SCAN": [{"eV_higher": 0.25, "net_spin_moment_mu_B": 0, "new_bonds_angstrom": {"In13–O174": 2.25, "In34–O64": 2.43, "Hf138–O215": 2.68, "O226–H251": 0.97}, "broken_bonds_angstrom": {"In13–O90": 2.78, "In33–O184": 2.84, "In34–O86": 2.87, "In46–O226": 3.23}}, {"eV_higher": 0.63, "net_spin_moment_mu_B": 0, "new_bonds_angstrom": {"In13–O174": 2.26, "In34–O64": 2.38, "O86–H251": 1.06, "Hf138–O215": 2.6}, "broken_bonds_angstrom": {"In13–O90": 2.75, "In33–O184": 2.93, "In34–O86": 3.01, "In46–O226": 3.55}}, {"eV_higher": 0.84, "net_spin_moment_mu_B": 0, "new_bonds_angstrom": {"In2–O216": 2.33, "In51–O61": 2.23, "O109–H251": 0.97}, "broken_bonds_angstrom": {"In2–O79": 2.8, "In24–O61": 3.01, "In39–O109": 3.09, "In51–O83": 3.01}}, {"eV_higher": 1.09, "net_spin_moment_mu_B": 0, "new_bonds_angstrom": {"O58–H251": 0.98}, "broken_bonds_angstrom": {"In19–O58": 3.17}}]}}, {"charge": "−1", "formation_energy_eV": {"HSE06": 4.18, "HISS": 4.75, "r²SCAN": 3.33}, "in_HSE06": {"net_spin_moment_mu_B": 0, "atoms": [{"atom": "H251", "bonds_angstrom": {"In51": 1.85}, "iao_charge": -0.19}], "new_bonds_angstrom": {"In51–H251": 1.85}, "largest_move_of_a_host_atom_angstrom": {"within 5 Å": 0.56, "beyond": 0.18}, "localised_orbitals": [{"eV": 0.82, "spin": "both", "filling": 1.0, "share_on_the_near_atoms": 0.84, "largest_shares": {"H251": 0.38, "O128": 0.13, "O111": 0.09, "O226": 0.07}}], "included_correction_for_periodic_images_eV": 0.05, "near_atoms_angstrom": {"O226": [-0.97, -0.24, -0.67], "H251": [1.17, 1.29, 0.01], "O220": [0.98, -0.55, 2.05], "In39": [0.08, -1.15, -2.2], "In34": [-2.21, 1.4, -0.64], "In46": [-1.9, -1.86, 0.47], "In3": [-0.57, 0.66, 2.59], "O217": [-1.3, 2.07, 1.26], "O120": [-2.11, -0.79, 2.21], "In51": [2.65, 1.52, -1.08], "O97": [-0.97, -2.91, -1.07], "O109": [2.01, 0.03, -2.59], "In30": [0.08, 3.38, 0.44], "O86": [-0.73, 2.99, -1.6], "O111": [3.47, -0.23, -0.15], "In12": [3.06, 0.1, 1.9], "O64": [-3.51, -1.53, -0.91], "O128": [2.11, 3.52, -0.15]}}, "change of HSE06's formation energy in a cell of twice the area, eV": -0.03, "higher_forms_without_the_electronic_search": {"HSE06": [{"eV_higher": 0.06, "net_spin_moment_mu_B": 0, "new_bonds_angstrom": {"In3–O173": 2.42, "In5–H251": 1.95, "In38–H251": 1.91, "In51–O61": 2.35}, "broken_bonds_angstrom": {"In3–O185": 2.64, "In5–O239": 2.86, "In24–O61": 3.09, "In34–O86": 2.87, "In51–O83": 2.77}}], "r²SCAN": [{"eV_higher": 0.04, "net_spin_moment_mu_B": 0, "new_bonds_angstrom": {"In51–H251": 1.88}, "broken_bonds_angstrom": {"In51–O127": 3.07}}, {"eV_higher": 0.32, "net_spin_moment_mu_B": 0, "new_bonds_angstrom": {"In8–O64": 2.22, "In17–O57": 2.46, "In38–O225": 2.34, "In48–H251": 1.86, "In50–H251": 1.98}, "broken_bonds_angstrom": {"In8–O239": 3.14, "In46–O225": 3.39}}, {"eV_higher": 0.35, "net_spin_moment_mu_B": 0, "new_bonds_angstrom": {"In2–O216": 2.42, "In34–H251": 1.89, "In41–H251": 1.87}, "broken_bonds_angstrom": {"In2–O79": 2.72, "In34–O194": 2.75}}, {"eV_higher": 0.7, "net_spin_moment_mu_B": 0, "new_bonds_angstrom": {"In32–H251": 2.06, "In52–H251": 1.89}}]}}], "charges_tried_and_not_held": {"HSE06": {"0": "an electron lay in the stack's own empty states, wholly or in part"}, "r²SCAN": {"0": "an electron lay in the stack's own empty states, wholly or in part"}}, "agreement_of_the_functionals": {"formation_energies_of_one_sign": "2 of 2"}, "run_times": ["r²SCAN relaxation in our DFT code, 28 runs (250 to 251 atoms): 114 to 1,061 s each on 16 vCPUs (AMD EPYC).", "search of the defect's forms with the learned potential PET-MAD, 2 runs (251 atoms): 411 to 703 s each on 16 vCPUs (AMD EPYC, Intel Xeon).", "r²SCAN single point with a search for lower states in our DFT code, 3 runs (250 to 251 atoms): 163 to 321 s each on 32 vCPUs (AMD EPYC).", "r²SCAN rough single points on the proposed forms in our DFT code, 8 runs (251 atoms): 200 to 263 s each on 16 vCPUs (AMD EPYC).", "relaxations with a learned potential, and not DFT, 4 runs (251 atoms): 9 to 20 s each on one shared H100.", "HSE06 relaxation in our DFT code, 4 runs (250 to 251 atoms): 23 to 82 s each on one H200.", "HSE06 single point with a search for lower states in our DFT code, 3 runs (250 to 251 atoms): 55 to 67 s each on one H200.", "HSE06 relaxation in our DFT code, 2 runs (251 to 501 atoms): 31 to 53 s each on one H100.", "HISS single point with a search for lower states in our DFT code, 2 runs (251 atoms): 1,503 to 1,942 s each on 32 vCPUs (AMD EPYC).", "HISS single point with a search for lower states in our DFT code (250 atoms): 83 s on one H200.", "TASK single point with a search for lower states in our DFT code, 3 runs (250 to 251 atoms): 154 to 888 s each on 32 vCPUs (AMD EPYC, Intel Xeon).", "HSE06 relaxation in our DFT code, 3 runs (500 to 501 atoms): 877 to 5,043 s each on 60 vCPUs (AMD EPYC, Intel Xeon)."]}